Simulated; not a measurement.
{"series": "Exchange of iPr-amd in Mg(iPr-amd)2 with a co-reactant, in the gas", "what_changes": "the co-reactant", "about": "These values are gathered from the members' own records, and the series may have further members that aren't given here. A pair of members is compared in the methods that have both. The methods disagree on it if two put it in opposite orders, each by more than any stated margin, and it's otherwise too close to tell if one is within that margin. Signs are counted likewise. A percentage is null where the mean size is within the margin. Agreement between methods doesn't show that they're right.", "quantities": [{"quantity": "the reaction's enthalpy at 298 K, in kJ/mol", "methods_and_checks": ["Single points, in Gaussian bases, on PBE0-D3(BJ) structures, with shared vibrational and spin–orbit terms. CCSD(T) is in a triple-zeta basis, with MP2's correction to quadruple zeta. A member may never have been made. The check that follows covers only the members that are marked as within it. On 30 measured exchange enthalpies (nearly all the mean, per ligand, of replacing all of a centre's halides, methyls or hydrides with HF or water), ωB97M-V is off by a mean of 5 kJ/mol (11%), and passes the marks that were set beforehand."], "members": [{"member": "HF, which leaves F on the centre and gives H–iPr-amd", "ωB97M-V": -9.7, "PBE0-D3(BJ)": -5.2, "r²SCAN-D4": -9.6, "ωB97M(2)": -6.9}, {"member": "NH3, which leaves NH2 on the centre and gives H–iPr-amd", "ωB97M-V": 116.1, "PBE0-D3(BJ)": 120.0, "r²SCAN-D4": 119.9, "ωB97M(2)": 118.8}, {"member": "H2O, which leaves OH on the centre and gives H–iPr-amd", "ωB97M-V": 57.0, "PBE0-D3(BJ)": 61.9, "r²SCAN-D4": 58.2, "ωB97M(2)": 59.3}], "agreement": {"margin": 4.0, "all methods": {"on_each_member's_sign": {"agree": 3, "disagree": 0}, "on_each_pair's_order": {"agree": 3, "disagree": 0}}, "PBE0-D3(BJ) against ωB97M-V": {"on_each_member's_sign": {"agree": 3, "disagree": 0}, "on_each_pair's_order": {"agree": 3, "disagree": 0}, "mean_difference": 4.43, "mean_absolute_difference_as_percent_of_the_mean_size": 7.3, "mean_absolute_difference_in_changes_between_members_as_percent_of_their_mean_size": 0.8}, "r²SCAN-D4 against ωB97M-V": {"on_each_member's_sign": {"agree": 3, "disagree": 0}, "on_each_pair's_order": {"agree": 3, "disagree": 0}, "mean_difference": 1.7, "mean_absolute_difference_as_percent_of_the_mean_size": 2.8, "mean_absolute_difference_in_changes_between_members_as_percent_of_their_mean_size": 2.9}, "ωB97M(2) against ωB97M-V": {"on_each_member's_sign": {"agree": 3, "disagree": 0}, "on_each_pair's_order": {"agree": 3, "disagree": 0}, "mean_difference": 2.6, "mean_absolute_difference_as_percent_of_the_mean_size": 4.3, "mean_absolute_difference_in_changes_between_members_as_percent_of_their_mean_size": 0.4}}}, {"quantity": "the saddle point's enthalpy over the separate reactants at 298 K, in kJ/mol", "methods_and_checks": ["Single points, in Gaussian bases, on PBE0-D3(BJ) structures, with shared vibrational and spin–orbit terms. CCSD(T) is in a triple-zeta basis, with MP2's correction to quadruple zeta. A member may never have been made. The check that follows covers only the members that are marked as within it. A check on 9 measured activation energies (of β-hydride elimination from alkyls of B, Al and Ga, and of the decay of SiH4, Si2H6 and GeH4) missed its marks, as only 5 gave a saddle in PBE0. With ωB97M-V added for such saddles, 9 of the same cases give one, and ωB97M-V is off by a mean of 10 kJ/mol (6.3%), and most on Si2H6, whose saddle lies under its products. Its changes between like molecules are 83% off, and too few are clear for a verdict. Any complex of the two reactants isn't calculated here. Where a Lewis acid meets a base such as NH3 or H2O, the barrier from their complex can be higher by 100 kJ/mol or more."], "members": [{"member": "NH3, which leaves NH2 on the centre and gives H–iPr-amd", "note": "The saddle lies below the separate reactants, which first bind to each other. In enthalpy the saddle lies below the separate products, so parting those takes more than this barrier.", "ωB97M-V": -9.4, "PBE0-D3(BJ)": -20.4, "r²SCAN-D4": -21.6, "ωB97M(2)": -7.1}, {"member": "H2O, which leaves OH on the centre and gives H–iPr-amd", "note": "PBE0-D3(BJ) gave no saddle here that could be followed down to both sides, so for this barrier the structures and vibrations of the saddle and the reactants are ωB97M-V's. The saddle lies below the separate reactants, which first bind to each other. In enthalpy the saddle lies below the separate products, so parting those takes more than this barrier. ", "ωB97M-V": -43.4, "PBE0-D3(BJ)": -46.2, "r²SCAN-D4": -49.6, "ωB97M(2)": -40.3}], "agreement": {"margin": 4.0, "all methods": {"on_each_member's_sign": {"agree": 2, "disagree": 0}, "on_each_pair's_order": {"agree": 1, "disagree": 0}}, "PBE0-D3(BJ) against ωB97M-V": {"on_each_member's_sign": {"agree": 2, "disagree": 0}, "on_each_pair's_order": {"agree": 1, "disagree": 0}, "mean_difference": -6.9, "mean_absolute_difference_as_percent_of_the_mean_size": 26.1, "mean_absolute_difference_in_changes_between_members_as_percent_of_their_mean_size": 24.1}, "r²SCAN-D4 against ωB97M-V": {"on_each_member's_sign": {"agree": 2, "disagree": 0}, "on_each_pair's_order": {"agree": 1, "disagree": 0}, "mean_difference": -9.2, "mean_absolute_difference_as_percent_of_the_mean_size": 34.8, "mean_absolute_difference_in_changes_between_members_as_percent_of_their_mean_size": 17.6}, "ωB97M(2) against ωB97M-V": {"on_each_member's_sign": {"agree": 2, "disagree": 0}, "on_each_pair's_order": {"agree": 1, "disagree": 0}, "mean_difference": 2.7, "mean_absolute_difference_as_percent_of_the_mean_size": 10.2, "mean_absolute_difference_in_changes_between_members_as_percent_of_their_mean_size": 2.4}}}]}